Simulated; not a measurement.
{"material": "amorphous Hf₅₇Zr₄₃ oxide", "family": "amorphous high-κ oxides", "design": {"base": "Hf", "second": "Zr", "second_percent": 43, "third": null, "third_percent": 0, "fourth": null, "fourth_percent": 0, "nitrogen": 0}, "nominal_atomic_percent": {"Hf": 19.0, "O": 66.67, "Zr": 14.33}, "method": "One cell of this glass, which learned potentials quenched from the melt and DFT then relaxed. One cell's values scatter about the glass's. Springs kept the hot anions from pairing. So fast a quench leaves more disorder than a real glass has, and the composition may really crystallise or unmix. VASP then calculated the cells in r²SCAN+rVV10 at one k-point, without spin. A cell counts as relaxed if no force is over 0.15 eV/Å. A learned potential proposes how the ions follow a strain or a field, and directions in which it slides are pinned. That can leave one cell's modulus a fifth too high. The moduli are Voigt's averages, an upper bound. Neighbours are counted within 1.32 times the cation's usual distance to its three nearest anions, and their means are over the cations. The mean bond length averages each kind of bond's median. The formation energy is from the elements' crystals and molecules, whose runs had their own cutoff and k-meshes, with no correction. The electrons' responses are plain r²SCAN's. The spectrum is of independent electrons on a finer mesh, with the empty bands raised by HSE06's shift. Tauc's line is fitted where α is 30,000 to 200,000 per cm, and no gap is given where it ends well below the cells' lowest transitions. The index is at 633 nm, from ε∞ in a finite field, with that spectrum's dispersion.", "check_against_measurements": {"summary": "Against measurements on dense films and bulk glasses of oxides and oxynitrides, this method's mean error, and its root-mean-square error in a change, were: density 1% low and 5% (45 cases); Young's modulus 18% low and 21% (29 cases); index 1% high and 3% (34 cases); dielectric constant κ 3% low and 37% (76 cases); Tauc gap 13% low and 23% (31 cases, and 1 with no value). Over amorphous materials of all sorts, they were 1% high and 2% for 50 bond lengths, and 1% high and 13% for 53 coordination numbers. No formation energy or thermal conductivity was compared.", "properties": {"density": {"bar": "met", "least_change_taken_as_resolved": "12%"}, "Young's modulus": {"bar": "missed, with an error in a change of 21% (23% among films), against a bar of 11% and 64% for predicting no change", "least_change_taken_as_resolved": "26%"}, "refractive index": {"bar": "missed, with an error in a change of 4.1% among films, against a bar of 3.5% and 19% for predicting no change", "least_change_taken_as_resolved": "7%"}, "dielectric constant κ": {"bar": "missed, with an error in a change of 37% (45% among films), against a bar of 15% and 90% for predicting no change", "least_change_taken_as_resolved": "57%"}, "Tauc gap": {"bar": "missed, with an error in a change of 23%, against a bar of 9% and 39% for predicting no change", "least_change_taken_as_resolved": "26%"}, "mean bond length": {"bar": "missed, with an error in a change of 2.7% among films, against a bar of 2% and 22% for predicting no change", "least_change_taken_as_resolved": "4%"}, "mean coordination number": {"bar": "missed, with an error in a change of 13% (15% among films), against a bar of 10% and 69% for predicting no change", "least_change_taken_as_resolved": "17%"}}}, "known_limit": "In the comparison with measurements, five of nine films with much La or Zr had a calculated κ of 1.6 to 1.8 times the measured one, though two of LaLuO₃ had a third too little. So a rise in κ that comes from adding either may not be real.", "atoms_in_the_cell": {"Hf": 19, "O": 68, "Zr": 15}, "density_g_per_cm3": 7.718, "mean_coordination": 6.471, "mean_bond_length_angstrom": 2.12, "formation_energy_ev_per_atom": -3.713, "failures": ["It gave no elastic constants. They came out unstable, which this method's noise can cause."], "structure_from_the_learned_potential": {"cubic_cell_side_angstrom": 10.811, "positions_angstrom": {"Hf": [[0.89, 7.008, 7.397], [8.183, 0.653, 8.927], [0.731, 4.872, 1.055], [7.131, 9.19, 1.035], [5.376, 1.596, 10.465], [5.983, 8.718, 4.221], [0.83, 9.258, 5.24], [7.145, 5.926, 3.76], [3.007, 5.31, 9.394], [1.127, 3.833, 6.333], [2.277, 0.423, 8.298], [4.075, 9.554, 10.547], [10.321, 7.983, 2.424], [3.356, 1.57, 5.257], [8.37, 3.594, 0.751], [4.18, 8.008, 7.319], [10.224, 5.647, 4.265], [1.368, 7.994, 10.53], [0.039, 2.794, 9.192]], "O": [[5.537, 1.76, 5.732], [6.95, 4.715, 1.981], [6.17, 7.462, 7.58], [6.427, 4.3, 6.822], [1.246, 0.818, 2.218], [1.341, 8.803, 3.194], [10.207, 3.179, 7.238], [5.406, 8.117, 0.229], [4.998, 5.41, 9.87], [7.866, 7.444, 0.182], [8.94, 9.496, 2.318], [6.815, 2.304, 0.961], [0.055, 5.675, 6.192], [10.098, 0.837, 8.44], [6.531, 10.13, 2.757], [2.232, 8.102, 6.358], [0.996, 6.137, 2.699], [10.028, 10.489, 4.833], [3.156, 3.491, 5.911], [1.619, 5.058, 7.956], [9.433, 1.327, 2.195], [2.201, 6.119, 0.247], [1.128, 1.905, 5.238], [7.049, 1.944, 3.618], [8.423, 4.725, 4.811], [6.304, 1.493, 8.717], [4.255, 5.818, 7.449], [1.812, 3.721, 10.303], [4.077, 8.613, 3.384], [10.538, 7.651, 4.45], [9.294, 2.084, 4.696], [7.55, 9.842, 7.895], [4.959, 9.273, 5.939], [3.535, 1.312, 9.719], [8.389, 6.473, 8.073], [4.011, 1.823, 3.374], [1.58, 2.269, 7.921], [6.582, 7.519, 2.472], [4.49, 9.518, 8.547], [3.68, 0.248, 1.139], [2.497, 10.588, 4.652], [10.785, 7.381, 9.125], [9.042, 2.161, 10.251], [7.164, 10.212, 5.253], [7.511, 4.968, 10.195], [10.552, 6.804, 0.699], [2.957, 5.921, 4.585], [3.756, 0.611, 6.997], [2.1, 9.717, 9.676], [10.103, 4.504, 10.306], [7.7, 7.646, 5.024], [2.867, 8.501, 1.089], [4.405, 5.812, 1.953], [0.995, 10.565, 6.855], [0.814, 1.334, 10.48], [8.972, 6.472, 2.858], [10.23, 8.376, 6.794], [5.826, 4.154, 4.247], [1.618, 3.35, 2.076], [0.238, 9.265, 0.831], [0.564, 4.051, 4.375], [5.922, 10.546, 10.805], [5.483, 6.676, 4.783], [2.665, 7.294, 8.86], [8.529, 10.302, 10.611], [9.89, 3.934, 2.078], [4.347, 2.946, 0.873], [8.045, 1.441, 6.842]], "Zr": [[2.473, 1.996, 0.808], [3.011, 6.881, 2.851], [0.147, 2.358, 3.301], [5.889, 0.152, 6.858], [8.273, 0.229, 3.693], [4.456, 5.065, 5.538], [10.265, 1.143, 6.387], [5.975, 6.214, 0.768], [5.564, 2.912, 2.615], [10.207, 0.237, 0.713], [7.404, 2.909, 5.468], [2.793, 10.124, 2.738], [9.168, 6.388, 9.969], [8.198, 8.179, 6.861], [6.398, 5.598, 8.265]]}}, "structure_relaxed_by_dft": {"cubic_cell_side_angstrom": 10.796, "positions_angstrom": {"Hf": [[0.884, 7.0, 7.385], [8.176, 0.662, 8.901], [0.733, 4.867, 1.056], [7.123, 9.182, 1.029], [5.359, 1.589, 10.452], [5.966, 8.704, 4.215], [0.832, 9.252, 5.228], [7.132, 5.92, 3.754], [3.011, 5.297, 9.38], [1.135, 3.84, 6.32], [2.25, 0.43, 8.298], [4.077, 9.526, 10.522], [10.295, 7.976, 2.417], [3.357, 1.558, 5.254], [8.357, 3.584, 0.762], [4.167, 7.991, 7.296], [10.206, 5.646, 4.262], [1.373, 7.979, 10.512], [0.037, 2.801, 9.18]], "O": [[5.529, 1.739, 5.722], [6.953, 4.699, 1.978], [6.162, 7.451, 7.542], [6.416, 4.287, 6.811], [1.242, 0.815, 2.213], [1.342, 8.781, 3.185], [10.188, 3.191, 7.238], [5.403, 8.094, 0.221], [4.995, 5.392, 9.865], [7.862, 7.436, 0.194], [8.928, 9.5, 2.309], [6.799, 2.298, 0.955], [0.056, 5.667, 6.184], [10.099, 0.826, 8.431], [6.518, 10.117, 2.755], [2.229, 8.084, 6.343], [0.984, 6.134, 2.701], [10.026, 10.488, 4.812], [3.156, 3.479, 5.899], [1.619, 5.053, 7.946], [9.412, 1.342, 2.184], [2.194, 6.105, 0.241], [1.137, 1.905, 5.223], [7.038, 1.939, 3.611], [8.408, 4.721, 4.806], [6.284, 1.48, 8.707], [4.251, 5.803, 7.456], [1.808, 3.71, 10.281], [4.068, 8.603, 3.38], [10.511, 7.654, 4.44], [9.281, 2.088, 4.692], [7.528, 9.829, 7.898], [4.929, 9.267, 5.918], [3.525, 1.307, 9.701], [8.373, 6.479, 8.065], [4.007, 1.8, 3.363], [1.565, 2.274, 7.889], [6.568, 7.509, 2.471], [4.507, 9.497, 8.521], [3.684, 0.245, 1.121], [2.493, 10.57, 4.644], [10.77, 7.377, 9.115], [9.031, 2.161, 10.228], [7.176, 10.162, 5.263], [7.508, 4.958, 10.188], [10.54, 6.791, 0.701], [2.938, 5.905, 4.603], [3.735, 0.613, 7.001], [2.106, 9.695, 9.654], [10.089, 4.496, 10.301], [7.68, 7.618, 5.006], [2.868, 8.486, 1.084], [4.406, 5.806, 1.971], [0.991, 10.553, 6.84], [0.822, 1.322, 10.444], [8.952, 6.468, 2.852], [10.217, 8.364, 6.782], [5.818, 4.153, 4.24], [1.614, 3.35, 2.077], [0.242, 9.251, 0.822], [0.562, 4.05, 4.367], [5.914, 10.522, 10.786], [5.457, 6.671, 4.785], [2.673, 7.286, 8.85], [8.516, 10.29, 10.593], [9.876, 3.942, 2.084], [4.33, 2.947, 0.871], [8.045, 1.441, 6.844]], "Zr": [[2.467, 1.997, 0.804], [2.996, 6.874, 2.873], [0.147, 2.358, 3.305], [5.861, 0.132, 6.866], [8.26, 0.231, 3.694], [4.457, 5.046, 5.543], [10.263, 1.153, 6.382], [5.974, 6.198, 0.771], [5.554, 2.91, 2.609], [10.192, 0.238, 0.71], [7.396, 2.906, 5.467], [2.785, 10.118, 2.724], [9.163, 6.382, 9.959], [8.176, 8.189, 6.836], [6.404, 5.59, 8.255]]}}, "run_times": ["melt and quench on the learned potential PET-MAD-S 1.6, 6 runs (99 to 102 atoms): 3,828 to 8,744 s each on 4 vCPUs (AMD EPYC, Intel Xeon).", "r²SCAN+rVV10 relaxation in VASP, 6 runs (99 to 102 atoms): 273 to 552 s each on 16 vCPUs (AMD EPYC, Intel Xeon).", "r²SCAN response to a field in VASP, 4 runs (99 to 102 atoms): 1,158 to 2,438 s each on 16 vCPUs (AMD EPYC, Intel Xeon).", "r²SCAN+rVV10 force constants in VASP, 4 runs (99 to 102 atoms): 473 to 566 s each on 16 vCPUs (AMD EPYC, Intel Xeon).", "r²SCAN+rVV10 elastic constants in VASP, 5 runs (99 to 102 atoms): 878 to 1,605 s each on 16 vCPUs (AMD EPYC, Intel Xeon).", "HSE06 levels in VASP, 4 runs (99 to 102 atoms): 222 to 438 s each on 16 vCPUs (AMD EPYC).", "r²SCAN optical spectrum in VASP, 4 runs (99 to 102 atoms): 551 to 805 s each on 16 vCPUs (AMD EPYC, Intel Xeon).", "r²SCAN+rVV10 elastic constants in VASP, with no result: 1,509 s on 16 vCPUs (AMD EPYC)."]}